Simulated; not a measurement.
{"formula": "AgInO2", "space_group": "R-3m", "property": "the gap's shift by zero-point motion and by warming, and its slope", "method": {"name": "the gap with temperature, starting from the crystal as relaxed in r²SCAN", "program": "VASP 6.6.1; our DFT code; the learned potential PET-OMAD; the learned potential PET-MAD", "settings": {"functional": "r2SCAN"}, "run_in": "r²SCAN", "by_quantity": ["band gap: r²SCAN's gap plus its shift to 300 K, by r²SCAN's harmonic phonons, and in part a learned potential's expansion of a structure that it relaxed and DFT didn't", "slope of the gap with temperature, zero-point shift of the gap: r²SCAN's harmonic phonons, and in part a learned potential's expansion of a structure that it relaxed and DFT didn't"], "in_general": "Second-order perturbation theory (Allen, Heine and Cardona, non-adiabatic) shifts the ground state's band edges by PBEsol's or r²SCAN's harmonic phonons, corrected for long polar waves. Thermal expansion comes from a learned potential, which relaxes the crystal itself, and its effect from the ground state's method. Anharmonicity, spin–orbit coupling and excitons are omitted. PBE's zero-point shifts mostly lie within 25% of measured ones (Miglio and others, 2020), and slopes are usually too gentle. A run that names no functional takes r²SCAN where the tool allows that for the crystal, and otherwise PBEsol. In our tests on 15 crystals, r²SCAN's zero-point shifts were 40% over measured ones at the median. PBEsol's shifts are ABINIT's or Quantum ESPRESSO 7.5's, with our own pseudopotentials. r²SCAN's are VASP's, from displaced supercells. Our scripts join the sums and work out α, the expansion, supercells' force constants and, outside ABINIT, the longest waves."}, "caution": "Some of these results are doubtful; see the notes after them.", "values": {"zero-point_shift_of_the_gap_with_r²SCAN's_phonons_in_meV": -195, "shift_of_the_gap_at_300_K_from_the_static_crystal's_with_r²SCAN's_phonons_in_meV": -251, "change_of_the_gap_with_temperature_near_300_K_with_r²SCAN's_phonons_in_meV/K": -0.342, "change_of_the_gap_with_temperature_near_300_K_at_a_fixed_lattice_with_r²SCAN's_phonons_in_meV/K": -0.295, "zero-point_shift_of_the_gap_at_a_fixed_lattice_with_r²SCAN's_phonons_in_meV": -174, "shift_of_the_gap_at_300_K_at_a_fixed_lattice_with_r²SCAN's_phonons_in_meV": -224, "band_gap_at_300_K_with_r²SCAN's_phonons_in_eV": 0.47, "Fröhlich_coupling_α_of_the_more_strongly_coupled_carrier_with_r²SCAN's_phonons": 1.5}, "structure": {"cell": {"a": 3.284, "c": 18.951}, "sites": [["Ag", "3a", 0, 0, 0], ["In", "3b", 0, 0, 0.5], ["O", "6c", 0, 0, 0.11]], "relaxed_in": "r²SCAN", "starting_structure": "a measured one from the Crystallography Open Database"}, "notes_on_the_results": {"notes": ["The gap with temperature, by the non-adiabatic theory of Allen, Heine and Cardona in VASP, with r²SCAN's electrons and harmonic phonons in the ground state's own cell. Between the ground state's band edges this calculation has a gap of 0.71 eV.", "At a fixed lattice, zero-point motion moves the valence edge (at a point near k = (0.16, 0.42, 1)) by +104 meV and the conduction edge (at Γ) by −70, and so the gap by −174. At 300 K these are +100, −124 and −224 meV.", "For comparison, the long-range field of polar phonons alone would bind a hole by 96 meV (α = 1.5, with ⟨√m⟩² = 1.7 electron masses), and an electron by 41 meV (α = 0.65, with ⟨√m⟩² = 0.32 electron masses). That is Fröhlich's αħω, with ε∞ = 5.1, ε₀ = 8.4 and a mean polar phonon of 64 meV. The Born charges and ε∞ are by perturbation theory in our DFT code, with r²SCAN.", "The phonons' mean energy is 36 meV. The atoms' root mean square displacements along one axis at 0 and 300 K are, in pm: O 5.3 and 8.6; Ag 4.6 and 12.1; In 3.4 and 7.8.", "The thermal expansion is by the quasi-harmonic approximation to first order, in the learned potential PET-OMAD, on a structure that the potential relaxed and DFT didn't. Put on the ground state's own cell, it changes the volume by +0.69% at 0 K and +1.08% at 300 K, by which temperature it has changed a by +0.42% and c by +0.24%. In r²SCAN that moves the gap by −21 and −27 meV, with a slope of −0.048 meV/K near 300 K. A second learned potential, PET-MAD, gives its own expansion, likewise of a structure that it relaxed, by which the gap in r²SCAN moves by −19 and −29 meV, with a slope of −0.057 meV/K. Such potentials' expansions are typically 10 to 20% off measurement, and they often err on which axis expands more.", "In all, the gap lies −195 meV from the static crystal's at 0 K, and −251 meV at 300 K. Near 300 K it changes by −0.342 meV/K: −0.295 by vibrations and −0.048 by expansion. With r²SCAN's static gap of 0.73 eV, that leaves 0.47 eV at 300 K.", "The phonons were calculated in one supercell, of 192 atoms and with one wave vector for its electrons, and interpolated to a mesh of 24×24×24, with a correction for longer polar waves. Halving that mesh moves the shifts at 0 and 300 K by 11 and 11 meV, and the slope by 0.00 meV/K. The sum's broadening, of 20 meV, makes the polar phonons' part of the slope a tenth or two too steep.", "In a first supercell, of 108 atoms, a phonon branch came out imaginary or nearly so between the calculated wave vectors, so the run was repeated in one of 192 atoms, whose result this is. The first supercell's shifts at a fixed lattice, at 0 and 300 K, were −173 and −229 meV, with a slope of −0.314 meV/K."], "on_the_method": {"caveats": ["In a first supercell, of 108 atoms, a phonon branch came out imaginary or nearly so between the calculated wave vectors, so the run was repeated in one of 192 atoms, whose result this is.", "A second learned potential, PET-MAD, gives its own expansion, likewise of a structure that it relaxed, by which the gap in r²SCAN moves by −19 and −29 meV, with a slope of −0.057 meV/K. Such potentials' expansions are typically 10 to 20% off measurement, and they often err on which axis expands more."]}}, "run_times": {"this_calculation": ["Our DFT code, r²SCAN single point, 8 runs (4 atoms): from 3 s (256 k-points) to 4 s (722 k-points) on 4 vCPUs (AMD EPYC), summing to 31 s.", "Our DFT code, r²SCAN DFPT permittivity and Born charges with their ground state (4 atoms, 256 k-points, 256-point k-mesh for the density and further k-points of its own for the field's response): 15 s on 4 vCPUs (AMD EPYC).", "The learned potential PET-OMAD, relaxation, and quasi-harmonic phonons in supercells (4-atom unit cell): 36 s on 4 vCPUs (AMD EPYC).", "Our DFT code, r²SCAN single point with band energies, 9 runs (4 atoms, 400 k-points): from 4 s (bands at 61 k-points) to 5 s (bands at 15 k-points) on 4 vCPUs, summing to 38 s.", "The learned potential PET-MAD, relaxation, and quasi-harmonic phonons in supercells (4-atom unit cell): 39 s on 4 vCPUs (AMD EPYC)."]}}